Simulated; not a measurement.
{"formula": "CsNaAgBr3", "space_group": "P2_1/m", "property": "effective masses", "method": {"name": "r²SCAN+rVV10 without spin–orbit coupling or phonons, as the bare bands' conductivity masses, averaged over each edge's carriers at 300 K", "program": "The DFT code and BoltzTraP2 26.3.1", "known_error": "We have no test on bands as narrow as its holes', whose masses depend strongly on the functional, and whose real carriers often hop as small polarons, while in our tests the electrons' masses of 12 semiconductors were 8% off HSE06's."}, "notes": ["A carrier's mass is the harmonic mean over directions.", "The distance to the next band is the least at one k-point, among the states within 0.1 eV of the edge.", "The remaining notes are on the crystal's structure and ground state.", "r²SCAN+rVV10 puts Cu's and Ag's filled d levels too high, so such a compound's gap is typically 1 to 2 eV too narrow, and can close."], "values": {"electron_mass_mₑ": 0.54, "electron_masses_by_direction_mₑ": {"along b": 0.44, "at 5° from the normal to the ab plane": 0.57, "at 5° from a": 0.65}, "electron_density_of_states_mass_mₑ": 0.52, "effective_density_of_conduction_states_at_300_K_per_cm3": 9.5e+18, "conduction_bottom_at": "Γ", "distance_to_the_next_conduction_band_eV": 1.95, "hole_mass_mₑ": 4.0, "hole_masses_by_direction_mₑ": {"along b": 2.2, "at 3° from [101]": 3.8, "at 2° from [10−1]": 33}, "hole_density_of_states_mass_mₑ": 5.1, "effective_density_of_valence_states_at_300_K_per_cm3": 2.9e+20, "valence_top_at": "Γ", "distance_to_the_next_valence_band_eV": 0.0}, "structure": {"cell": {"a": 9.264, "b": 4.419, "c": 10.129, "beta": 108.96}, "sites": [["Cs", "2e", 0.2187, 0.25, 0.2434], ["Na", "2e", 0.6618, 0.25, 0.1304], ["Ag", "2e", 0.0823, 0.25, 0.5943], ["Br", "2e", 0.1097, 0.25, 0.8638], ["Br", "2e", 0.5259, 0.25, 0.8322], ["Br", "2e", 0.7699, 0.25, 0.459]], "relaxed_in": "r²SCAN+rVV10", "starting_structure": "a calculated one from the Alexandria database"}, "ground_state": {"method": "r²SCAN+rVV10", "program": "dft", "energy_above_hull_meV_per_atom": 35, "magnetic_order": "none"}, "run_times": {"this_property": ["r²SCAN+rVV10 single point with band energies, 5 runs (12 atoms, 30 k-points): from 5 s (bands at 46 k-points) to 13 s (bands at 256 k-points) on 16 vCPUs, summing to 51 s.", "r²SCAN+rVV10 single point with band energies (12 atoms, 30 k-points, bands at 5 k-points): 7 s on 4 vCPUs (AMD EPYC).", "BoltzTraP2, band interpolation and Boltzmann transport (12 atoms, 8 bands, 468 irreducible k-points): 15 s on 4 vCPUs (Intel Xeon).", "Together these used 15 vCPU-minutes."]}}